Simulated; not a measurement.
{"formula": "CaAsP2", "space_group": "P-1", "property": "plasma frequency and Fermi velocity", "method": {"name": "r²SCAN", "program": "The DFT code and BoltzTraP2 26.3.1", "known_error": "In our tests on 28 metals, its plasma frequencies missed the measured ones by 13% in the median and were mostly too high, most of all in the magnets Fe and FeSn, at 1.7 and 2.6 times the measured."}, "caution": "Some of these results are doubtful; see the notes after them.", "values": {"plasma_frequency_eV": null, "rms_fermi_velocity_1e5_m_per_s": null, "resistivity_times_mean_free_path_1e-16_ohm_m2": null}, "structure": {"cell": {"a": 5.667, "b": 5.746, "c": 5.797, "alpha": 69.44, "beta": 79.84, "gamma": 75.61}, "sites": [["Ca", "2i", 0.1826, 0.1389, 0.1477], ["As", "2i", 0.3597, 0.6883, 0.8885], ["P", "2i", 0.0972, 0.302, 0.5975], ["P", "2i", 0.4883, 0.3042, 0.513]], "relaxed_in": "r²SCAN", "starting_structure": "a calculated one, made by putting other elements into a structure from the Materials Project or the Crystallography Open Database and relaxing it with the learned potential PET-OMat"}, "ground_state": {"method": "r²SCAN", "program": "dft", "energy_above_hull_meV_per_atom": 9, "magnetic_order": "none"}, "notes_on_the_results": {"notes": ["BoltzTraP2 interpolated the bands from 1796 irreducible k-points. The sums over the Fermi surface are at 300 K, without spin–orbit coupling. The plasma frequency is Drude's, unscreened. All electrons are taken to have one mean free path λ, which isn't calculated. Correlations that make electrons heavier are left out. The figures below failed a check, so they are only a guide, and aren't given as values.", "The plasma frequency is 0.20 eV at 16° from [10−1], 0.15 at 17° from the normal to the ac plane and 0.13 at 14° from [101], with a root mean square of 0.17. The root-mean-square velocity is 2.49 × 10⁵ m/s. On their own k-mesh, these sums have 0.004 states per eV and atom at the Fermi level.", "The resistivity times λ is 3200 × 10⁻¹⁶ Ω m² at 11° from [10−1], 6300 at 5° from b and 7300 at 20° from [101], with a harmonic mean of 4900. A product of over 999 isn't given as a value, since it is only rough, and the k-mesh's noise can make it far too low.", "With under 0.02 states per eV and atom at the Fermi level the sums are unsure, since the k-meshes may miss or misjudge such small pockets of carriers. The valence and conduction bands overlap by next to nothing, if at all, so the number of carriers depends strongly on the temperature.", "A plasma frequency under 0.2 eV may be mostly the k-mesh's noise.", "The remaining notes are on the crystal's structure and ground state.", "The ground state's bands, in r²SCAN, touch or overlap only slightly, and that functional can close a real gap."]}, "run_times": {"this_property": ["r²SCAN single point with band energies, 5 runs (8 atoms, 144 k-points): from 8 s (bands at 320 k-points) to 33 s (bands at 1,796 k-points) on 16 vCPUs (AMD EPYC), summing to 79 s.", "BoltzTraP2, band interpolation and Boltzmann transport, 3 runs (8 atoms, 2 bands): from 2 s (226 irreducible k-points) to 11 s (1,796 irreducible k-points) on 4 vCPUs (Intel Xeon), summing to 16 s.", "Together these used 22 vCPU-minutes."]}}